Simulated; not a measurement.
{"material": "amorphous Zr₅₈Si₄₂ oxide", "family": "amorphous high-κ oxides", "design": {"base": "Zr", "second": "Si", "second_percent": 42, "third": null, "third_percent": 0, "fourth": null, "fourth_percent": 0, "nitrogen": 0}, "nominal_atomic_percent": {"O": 66.67, "Si": 14.0, "Zr": 19.33}, "method": "One cell of this glass, which learned potentials quenched from the melt and DFT then relaxed. One cell's values scatter about the glass's. Springs kept the hot anions from pairing. So fast a quench leaves more disorder than a real glass has, and the composition may really crystallise or unmix. VASP then calculated the cells in r²SCAN+rVV10 at one k-point, without spin. A cell counts as relaxed if no force is over 0.15 eV/Å. A learned potential proposes how the ions follow a strain or a field, and directions in which it slides are pinned. That can leave one cell's modulus a fifth too high. The moduli are Voigt's averages, an upper bound. Neighbours are counted within 1.32 times the cation's usual distance to its three nearest anions, and their means are over the cations. The mean bond length averages each kind of bond's median. The formation energy is from the elements' crystals and molecules, whose runs had their own cutoff and k-meshes, with no correction. The electrons' responses are plain r²SCAN's. The spectrum is of independent electrons on a finer mesh, with the empty bands raised by HSE06's shift. Tauc's line is fitted where α is 30,000 to 200,000 per cm, and no gap is given where it ends well below the cells' lowest transitions. The index is at 633 nm, from ε∞ in a finite field, with that spectrum's dispersion.", "check_against_measurements": {"summary": "Against measurements on dense films and bulk glasses of oxides and oxynitrides, this method's mean error, and its root-mean-square error in a change, were: density 1% low and 5% (45 cases); Young's modulus 18% low and 21% (29 cases); index 1% high and 3% (34 cases); dielectric constant κ 3% low and 37% (76 cases); Tauc gap 13% low and 23% (31 cases, and 1 with no value). Over amorphous materials of all sorts, they were 1% high and 2% for 50 bond lengths, and 1% high and 13% for 53 coordination numbers. No formation energy or thermal conductivity was compared.", "properties": {"density": {"bar": "met", "least_change_taken_as_resolved": "12%"}, "Young's modulus": {"bar": "missed, with an error in a change of 21% (23% among films), against a bar of 11% and 64% for predicting no change", "least_change_taken_as_resolved": "26%"}, "refractive index": {"bar": "missed, with an error in a change of 4.1% among films, against a bar of 3.5% and 19% for predicting no change", "least_change_taken_as_resolved": "7%"}, "dielectric constant κ": {"bar": "missed, with an error in a change of 37% (45% among films), against a bar of 15% and 90% for predicting no change", "least_change_taken_as_resolved": "57%"}, "Tauc gap": {"bar": "missed, with an error in a change of 23%, against a bar of 9% and 39% for predicting no change", "least_change_taken_as_resolved": "26%"}, "mean bond length": {"bar": "missed, with an error in a change of 2.7% among films, against a bar of 2% and 22% for predicting no change", "least_change_taken_as_resolved": "4%"}, "mean coordination number": {"bar": "missed, with an error in a change of 13% (15% among films), against a bar of 10% and 69% for predicting no change", "least_change_taken_as_resolved": "17%"}}}, "known_limit": "In the comparison with measurements, five of nine films with much La or Zr had a calculated κ of 1.6 to 1.8 times the measured one, though two of LaLuO₃ had a third too little. So a rise in κ that comes from adding either may not be real.", "atoms_in_the_cell": {"O": 68, "Si": 14, "Zr": 20}, "density_g_per_cm3": 4.211, "youngs_modulus_gpa": 103.221, "mean_coordination": 5.441, "mean_bond_length_angstrom": 1.982, "formation_energy_ev_per_atom": -3.335, "static_dielectric_constant": 13.547, "refractive_index": 1.912, "tauc_gap_ev": 5.448, "bulk_modulus_gpa": 75.251, "shear_modulus_gpa": 40.594, "electronic_dielectric_constant": 3.557, "hse06_gap_between_levels_at_gamma_ev": 5.151, "failures": [], "structure_from_the_learned_potential": {"cubic_cell_side_angstrom": 10.948, "positions_angstrom": {"O": [[10.358, 5.228, 0.526], [4.195, 9.861, 10.917], [10.339, 10.459, 3.014], [6.457, 10.054, 5.403], [7.08, 10.125, 2.517], [4.27, 2.535, 3.533], [4.522, 4.896, 2.068], [4.526, 7.267, 10.571], [4.39, 7.369, 3.956], [4.999, 6.594, 8.016], [0.357, 7.756, 0.713], [0.562, 1.569, 2.042], [0.226, 8.232, 3.321], [10.607, 5.616, 3.944], [4.376, 10.024, 4.036], [6.45, 4.097, 5.611], [10.682, 8.558, 8.191], [5.654, 1.258, 5.895], [5.647, 8.302, 1.746], [7.666, 6.928, 0.372], [0.575, 1.599, 4.608], [8.93, 3.71, 4.782], [3.081, 1.156, 5.455], [6.811, 1.452, 3.802], [10.003, 3.509, 2.492], [10.295, 10.921, 6.647], [2.999, 8.248, 1.747], [4.925, 3.495, 10.21], [2.27, 10.462, 7.543], [1.436, 6.031, 10.012], [3.467, 8.66, 6.02], [4.439, 3.035, 7.524], [8.365, 5.975, 5.845], [8.599, 10.24, 8.455], [8.704, 0.18, 4.61], [0.765, 2.808, 10.428], [5.804, 1.107, 1.24], [6.823, 3.63, 0.838], [2.447, 6.59, 7.182], [1.837, 3.646, 3.344], [1.664, 5.486, 1.576], [8.546, 3.589, 10.018], [8.256, 5.377, 2.706], [6.684, 1.896, 9.521], [3.832, 4.913, 5.18], [6.752, 5.072, 9.686], [8.111, 7.608, 8.659], [2.66, 3.967, 9.087], [8.374, 3.914, 7.424], [8.441, 1.3, 1.787], [8.193, 8.133, 4.075], [10.91, 7.565, 5.742], [8.676, 8.614, 6.43], [6.732, 9.37, 10.321], [9.604, 1.788, 8.448], [3.749, 1.335, 9.543], [2.506, 8.422, 9.011], [7.879, 1.156, 6.654], [9.478, 9.63, 0.69], [6.258, 7.466, 5.639], [2.062, 10.516, 2.766], [1.38, 2.158, 7.843], [5.025, 10.405, 8.166], [10.762, 4.144, 8.47], [1.21, 10.533, 10.757], [2.02, 6.801, 4.311], [1.195, 9.749, 5.315], [2.875, 2.476, 1.322]], "Si": [[7.979, 4.396, 5.953], [3.944, 2.889, 9.03], [0.406, 6.965, 4.32], [7.88, 7.475, 5.542], [1.129, 3.302, 8.957], [9.06, 0.569, 7.555], [9.421, 4.629, 3.513], [7.011, 0.804, 2.307], [9.328, 3.376, 8.603], [0.704, 6.249, 0.471], [6.7, 3.43, 10.135], [7.154, 0.616, 5.256], [9.093, 8.726, 8.047], [4.313, 8.416, 0.823]], "Zr": [[4.42, 10.607, 6.205], [8.325, 5.087, 0.721], [0.88, 3.433, 1.348], [5.746, 0.151, 9.866], [10.049, 9.534, 4.768], [2.674, 10.425, 9.577], [4.764, 3.004, 1.563], [9.834, 1.463, 3.235], [6.423, 6.998, 9.486], [0.427, 9.616, 1.411], [2.323, 1.558, 3.314], [5.951, 8.73, 3.813], [4.774, 3.029, 5.528], [1.214, 0.865, 6.36], [7.767, 8.895, 0.975], [3.087, 6.526, 9.101], [2.717, 8.876, 3.779], [3.022, 5.247, 3.246], [4.26, 6.733, 6.005], [1.454, 8.467, 7.09]]}}, "structure_relaxed_by_dft": {"cubic_cell_side_angstrom": 10.924, "positions_angstrom": {"O": [[10.312, 5.255, 0.514], [4.166, 9.833, 10.901], [10.312, 10.467, 3.031], [6.434, 10.008, 5.414], [7.08, 10.098, 2.54], [4.272, 2.515, 3.487], [4.47, 4.907, 1.977], [4.516, 7.24, 10.554], [4.373, 7.324, 3.937], [5.016, 6.596, 7.997], [0.326, 7.799, 0.703], [0.549, 1.571, 2.029], [0.22, 8.231, 3.306], [10.573, 5.604, 3.932], [4.356, 9.994, 4.02], [6.443, 4.072, 5.588], [10.704, 8.53, 8.18], [5.623, 1.234, 5.939], [5.635, 8.302, 1.744], [7.654, 6.921, 0.397], [0.586, 1.621, 4.591], [8.926, 3.665, 4.772], [3.079, 1.158, 5.415], [6.737, 1.438, 3.829], [9.976, 3.519, 2.468], [10.282, 10.893, 6.632], [2.988, 8.192, 1.75], [4.917, 3.505, 10.161], [2.323, 10.446, 7.484], [1.449, 6.039, 10.024], [3.478, 8.609, 6.008], [4.399, 3.056, 7.479], [8.382, 5.939, 5.834], [8.625, 10.193, 8.478], [8.668, 0.21, 4.614], [0.735, 2.789, 10.4], [5.783, 1.081, 1.237], [6.793, 3.599, 0.841], [2.456, 6.541, 7.163], [1.846, 3.645, 3.308], [1.608, 5.527, 1.615], [8.532, 3.567, 10.015], [8.201, 5.355, 2.724], [6.666, 1.889, 9.481], [3.83, 4.886, 5.135], [6.751, 5.073, 9.678], [8.148, 7.547, 8.665], [2.645, 3.967, 9.084], [8.349, 3.871, 7.417], [8.401, 1.343, 1.831], [8.223, 8.117, 4.076], [10.877, 7.558, 5.73], [8.658, 8.586, 6.44], [6.711, 9.317, 10.294], [9.613, 1.775, 8.457], [3.752, 1.335, 9.509], [2.52, 8.399, 8.969], [7.85, 1.12, 6.695], [9.424, 9.708, 0.657], [6.268, 7.409, 5.599], [2.058, 10.494, 2.716], [1.393, 2.155, 7.824], [5.006, 10.344, 8.172], [10.74, 4.152, 8.446], [1.192, 10.546, 10.685], [2.003, 6.796, 4.314], [1.212, 9.734, 5.29], [2.858, 2.471, 1.268]], "Si": [[7.971, 4.361, 5.944], [3.931, 2.89, 8.993], [0.389, 6.958, 4.301], [7.89, 7.441, 5.532], [1.122, 3.294, 8.939], [9.059, 0.551, 7.573], [9.389, 4.616, 3.506], [6.977, 0.802, 2.331], [9.316, 3.363, 8.6], [0.676, 6.285, 0.483], [6.689, 3.422, 10.104], [7.122, 0.605, 5.284], [9.111, 8.68, 8.052], [4.297, 8.388, 0.822]], "Zr": [[4.383, 10.561, 6.214], [8.293, 5.074, 0.729], [0.885, 3.44, 1.335], [5.738, 0.142, 9.854], [10.022, 9.524, 4.771], [2.675, 10.402, 9.532], [4.75, 3.005, 1.53], [9.804, 1.495, 3.262], [6.421, 7.006, 9.472], [0.388, 9.677, 1.378], [2.323, 1.548, 3.277], [5.93, 8.705, 3.813], [4.757, 3.003, 5.484], [1.222, 0.876, 6.33], [7.756, 8.876, 0.987], [3.099, 6.488, 9.088], [2.693, 8.85, 3.745], [3.017, 5.274, 3.217], [4.271, 6.691, 5.993], [1.479, 8.419, 7.057]]}}, "run_times": ["melt and quench on the learned potential PET-MAD-S 1.6 (with VASP's single points, to correct its pressure), 6 runs (99 to 102 atoms): 4,792 to 7,466 s each on 4 vCPUs (AMD EPYC).", "r²SCAN+rVV10 relaxation in VASP, 6 runs (99 to 102 atoms): 285 to 832 s each on 16 vCPUs (AMD EPYC, Intel Xeon).", "r²SCAN response to a field in VASP, 4 runs (99 to 102 atoms): 1,248 to 2,572 s each on 16 vCPUs (AMD EPYC).", "r²SCAN+rVV10 force constants in VASP, 4 runs (99 to 102 atoms): 447 to 760 s each on 16 vCPUs (AMD EPYC, Intel Xeon).", "r²SCAN+rVV10 elastic constants in VASP, 6 runs (99 to 102 atoms): 599 to 1,340 s each on 16 vCPUs (AMD EPYC, Intel Xeon).", "HSE06 levels in VASP, 4 runs (99 to 102 atoms): 155 to 342 s each on 16 vCPUs (AMD EPYC).", "r²SCAN optical spectrum in VASP, 4 runs (99 to 102 atoms): 582 to 1,940 s each on 16 vCPUs (AMD EPYC)."]}